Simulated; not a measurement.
{"formula": "Ti4Zn3In", "space_group": "P4/mmm", "property": "magnetic moments under pressure", "method": {"name": "r²SCAN, from cells of slightly less and more volume with the shape and atoms relaxed, at 0 K", "program": "dft", "known_error": "In our tests of r²SCAN on three strongly magnetic metals, the net moment's fall with pressure was within 12% of the measured one in two of them, but three times too small in YFe₂, and in 29 crystals whose d ln m/d ln V was 1 or more, another meta-GGA found no magnetic order in half, and typically differed by a factor of two in the rest."}, "notes": ["The remaining notes are on the crystal's structure and ground state.", "r²SCAN can give a metal moments that are too large, or that the real one lacks, and can choose the wrong order."], "structure": {"cell": {"a": 4.003, "c": 8.163}, "sites": [["Ti", "4i", 0, 0.5, 0.2355], ["Zn", "1a", 0, 0, 0], ["Zn", "1b", 0, 0, 0.5], ["Zn", "1c", 0.5, 0.5, 0], ["In", "1d", 0.5, 0.5, 0.5]], "relaxed_in": "r²SCAN", "starting_structure": "a calculated one from the Alexandria database"}, "values": {"log_moment_slope_with_log_volume": 0.53, "hydrostatic_bulk_modulus_GPa": 111}, "ground_state": {"method": "r²SCAN", "program": "dft", "energy_above_hull_meV_per_atom": 0, "magnetic_order": "antiferromagnetic"}, "notes_on_the_results": {"notes": ["With 2% less and more volume (steps of 0.02 in ln V), and the shape and atoms relaxed, in the same magnetic order, the pressure changes by +2.32 and −2.13 GPa, which is a bulk modulus of 111 GPa. Each 1% of volume changes a by 0.34% and c by 0.32%.", "The integral of the spin density's size, which is 0.55 μB per atom, changes by −1.05% when squeezed and by +1.08% when stretched, so d ln m/d ln V is 0.53."]}, "run_times": {"this_property": ["r²SCAN relaxation in a fixed cell, 5 runs (16 atoms, 324 k-points, spin-polarised): from 13 s (1 step) to 23 s (3 steps) on 16 vCPUs (AMD EPYC), summing to 87 s."]}}